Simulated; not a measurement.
{"formula": "MnS", "space_group": "F-43m", "property": "the optical frequencies, with the atoms that move in each", "method": {"name": "lattice dynamics at Γ, starting from the crystal as relaxed in HSE06", "program": "our DFT code", "run_in": "HSE06", "as_run": ["Our DFT code calculated the vibrations at Γ by perturbation theory in HSE06, for the relaxed crystal, in its magnetic order and averaged over that order's domains. The force constants come from a coarser k-mesh than usual, on which soft polar vibrations come out too soft."], "in_general": "The harmonic frequencies at the zone centre of the primitive cell are calculated in the ground state's own method and magnetic order, for a metal or an insulator. They leave out the longitudinal shift, anharmonicity and the rest of the zone, so they can't show that a crystal is stable. Against 15 or more crystals' measurements, r²SCAN's and HSE06's highest frequency was typically 2 or 3% off, more if soft. Our DFT code gives the force constants, or VASP the forces on displaced atoms, from which our own scripts take them. The scripts impose the crystal's symmetry and the acoustic sum rule, and find the modes."}, "notes": ["Our DFT code calculated the vibrations at Γ by perturbation theory in HSE06, for the relaxed crystal, in its magnetic order and averaged over that order's domains. The force constants come from a coarser k-mesh than usual, on which soft polar vibrations come out too soft."], "values": {"lowest_optical_vibration_at_Γ_in_cm⁻¹": 279, "highest_vibration_at_Γ_without_the_longitudinal_shift_in_cm⁻¹": 279}, "structure": {"cell": {"a": 5.616}, "sites": [["Mn", "4a", 0, 0, 0], ["S", "4c", 0.25, 0.25, 0.25]], "relaxed_in": "HSE06", "starting_structure": "a measured one from the Crystallography Open Database"}, "notes_on_the_results": {"notes": ["Optical vibrations at Γ in cm⁻¹: 279 (×3). Its kinetic energy is 63% S and 37% Mn. In a polar crystal these are the transverse frequencies.", "Each element's frequency in cm⁻¹, if one of its atoms moved in every primitive cell, all in step, with the other atoms held, as a root mean square over sites and directions: Mn 169 and S 222. That leaves out the forces between an atom and its own copies, the nearest 4.0 Å away, so an atom that moved alone could be far faster. The root mean square of all the frequencies at Γ, with the three acoustic ones as zero, is 197 cm⁻¹."]}, "run_times": {"this_calculation": ["Our DFT code, HSE06 DFPT Γ-point phonons with their ground state (8 atoms, 3×3×3 k-mesh, spin-polarised): 5.6 min on 16 vCPUs (Intel Xeon)."]}}